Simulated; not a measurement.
{"formula": "RbK2Rh3F12", "space_group": "R-3m", "property": "Bader charges", "method": {"name": "r²SCAN, with Bader's analysis of the density", "program": "our DFT code", "known_error": "In our tests on over 100 crystals, our DFT code's and VASP's mean charges of an element differed by 0.01 e in the median, and by about 0.3 e at most, in perchlorates, where our DFT code's match a calculation with all the electrons."}, "notes": ["Sites are numbered by element in the order of the structure's list, and are given only where an element's atoms differ by 0.05 e or more.", "A Bader charge is not an oxidation state: in a salt it's usually smaller, and in an alloy it also counts how the atoms share the space.", "Our own script averages the atoms' charges, and gives any maximum of the density on a bond between two like atoms of a non-metal or metalloid to those atoms.", "The remaining notes are on the crystal's structure and ground state.", "In our tests on compounds of Rh, Ir, Pd, Pt or Au with oxygen or a halogen, the gap in r²SCAN was typically 30 to 50% narrower than HSE06's, which may itself be too wide."], "structure": {"cell": {"a": 7.332, "c": 18.406}, "sites": [["Rb", "3a", 0, 0, 0], ["K", "6c", 0, 0, 0.3737], ["Rh", "9d", 0.5, 0, 0.5], ["F", "18h", 0.1357, 0.8643, 0.1435], ["F", "18h", 0.1359, 0.8641, 0.7292]], "relaxed_in": "r²SCAN", "starting_structure": "a calculated one from the Alexandria database"}, "values": {"mean_charges_e": {"Rb": 0.91, "K": 0.93, "Rh": 1.69, "F": -0.65}, "charges_of_unlike_sites_e": {"F1": -0.62, "F2": -0.69}, "mean_basin_volumes_Å3": {"Rb": 22.8, "K": 22.8, "Rh": 12.1, "F": 14.9}}, "ground_state": {"method": "r²SCAN", "program": "our DFT code", "energy_above_hull_meV_per_atom": 26, "magnetic_order": "none"}, "run_times": {"this_property": ["Our DFT code, r²SCAN single point with Bader charges (18 atoms, 5×5×5 k-mesh): 25 s on 4 vCPUs (Intel Xeon)."]}}